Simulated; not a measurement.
{"formula": "Bi12TiO20", "space_group": "I23", "property": "band gap under pressure", "method": {"name": "r²SCAN, from cells of slightly less and more volume with the shape and atoms relaxed, at 0 K", "program": "dft", "known_error": "In our tests of r²SCAN on nine mostly stiff crystals without moments, the gap's dE/d ln V was on average 1.0 eV from the measured one and its dE/dP 7 meV per GPa, though a soft crystal's error per GPa can be many times that."}, "notes": ["The slopes leave out spin–orbit coupling, which can change them.", "The remaining notes are on the crystal's structure and ground state.", "With spin–orbit coupling a gap in r²SCAN is usually too narrow, so it needn't be nearer the real one than the gap without."], "caution": "Some of these results are doubtful; see the notes after them.", "structure": {"cell": {"a": 10.217}, "sites": [["Bi", "24f", 0.0159, 0.1769, 0.3189], ["Ti", "2a", 0, 0, 0], ["O", "8c", 0.1932, 0.1932, 0.1932], ["O", "8c", 0.3967, 0.3967, 0.3967], ["O", "24f", 0.0125, 0.3667, 0.7478]], "relaxed_in": "r²SCAN", "starting_structure": "a calculated one from the Materials Project"}, "values": {"gap_slope_with_pressure_meV_per_GPa": -35.8, "gap_slope_with_log_volume_eV": 2.22, "least_direct_gap_slope_with_log_volume_eV": null, "hydrostatic_bulk_modulus_GPa": 61.9}, "ground_state": {"method": "r²SCAN", "program": "dft", "energy_above_hull_meV_per_atom": 0, "band_gap_eV": 2.86, "band_gap_with_spin_orbit_eV": 2.57, "magnetic_order": "none"}, "notes_on_the_results": {"notes": ["With 2% less and more volume (steps of 0.02 in ln V), and the shape and atoms relaxed, the pressure changes by +1.30 and −1.17 GPa, which is a bulk modulus of 61.9 GPa.", "The r²SCAN gap changes by −46 meV when squeezed and by +43 meV when stretched, so dE/d ln V is 2.22 eV and dE/dP is −35.8 meV per GPa.", "The least direct gap changes by −27 meV when squeezed and by +16 meV when stretched. Those make no single slope. The squeezed side alone gives a dE/d ln V of 1.37 eV and the stretched side 0.80, and neither counts as a result.", "The remaining notes are on the crystal's structure and ground state.", "The ground state's band edges weren't searched for again with spin–orbit coupling, so its gap with that may be too wide.", "Without spin–orbit coupling, a wide gap in r²SCAN of an oxide of Bi is typically within about 10% of the measured edge of absorption."]}, "run_times": {"this_property": ["r²SCAN relaxation in a fixed cell, 3 runs (33 atoms, 5×5×5 k-mesh): from 39 s (1 step) to 2.9 min (7 steps) on 16 vCPUs, summing to 4.6 min.", "r²SCAN single point with band energies (33 atoms, 3×3×3 k-mesh, bands at 9 k-points): 64 s on 4 vCPUs (Intel Xeon).", "r²SCAN single point with band energies, 2 runs (33 atoms, 3×3×3 k-mesh, bands at 9 k-points): 10 s each on 16 vCPUs (AMD EPYC).", "Together these used 83 vCPU-minutes."]}}